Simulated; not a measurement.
{"formula": "LaInO3", "space_group": "P6_3/mmc", "property": "surface energy and band edges", "of": {"face": "(1 0 -1 1)", "terminations": ["O (out of InO), with La at 1.33 Å beneath it as cut", "2 O, with In (out of InO) at 0.54 Å and La at 0.80 Å beneath it as cut"]}, "method": {"name": "r²SCAN on a slab", "program": "dft"}, "notes": ["The cut isn't flat, but goes round some atoms.", "The cut breaks 10.2 La–O (2.43 to 3.08 Å) and 6.1 In–O (2.07 to 2.22 Å) bonds per nm², for the two new faces together.", "The slab's two sides differ, so its energy and stress are their means, and any pair of numbers is in the order of the terminations.", "The slab is bare and stoichiometric. A learned potential (PET-OMat) chose its cut.", "The remaining notes are on the crystal's structure and ground state.", "The gap in r²SCAN is typically 20 to 30% too narrow, by our tests."], "caution": "Some of these results are doubtful; see the notes after them.", "structure": {"cell": {"a": 3.837, "c": 12.318}, "sites": [["La", "2a", 0, 0, 0], ["In", "2c", "1/3", "2/3", 0.25], ["O", "2b", 0, 0, 0.25], ["O", "4f", "1/3", "2/3", 0.0818]], "relaxed_in": "r²SCAN", "starting_structure": "a calculated one from the Alexandria database", "slab": {"atoms": 60, "thickness_A": 19.2, "surface_cell": {"a": 3.84, "b": 12.9, "gamma": 81.4}}}, "values": {"mean_surface_energy_J_per_m2": null, "ionisation_energy_eV": null, "electron_affinity_eV": null}, "ground_state": {"method": "r²SCAN", "program": "dft", "energy_above_hull_meV_per_atom": 30, "magnetic_order": "none"}, "notes_on_the_results": {"notes": ["As cut, the slab has an electric field inside, from a polar cut or from charge that passes between its sides, and it wasn't relaxed. Another termination of this face needn't have one. Such a field tilts a slab's levels, and makes its energy depend on its thickness. So its figures are unreliable, and none is given as a value.", "The remaining notes are on the crystal's structure and ground state.", "The crystal lies 30 meV per atom above another structure of this formula, a measured one (COD 2013696) in space group Pnma."], "on_the_method": {"known_error": "None applies, since it gives no value."}}, "run_times": {"this_property": ["The learned potential PET-OMat, first guess at the structure, which DFT may not use (10 atoms): 10 s on 4 vCPUs (AMD EPYC).", "The learned potential PET-OMat, screening and relaxations of candidate slabs, 3 runs (at most 128 atoms): from 84 s (1 face) to 4.5 min (13 faces) on 16 vCPUs, summing to 8.0 min.", "r²SCAN relaxation in a fixed cell, 6 runs (cell with vacuum): from 32 s (40 atoms, 10 k-points, 5 steps) to 2.2 min (120 atoms, 6 k-points, 6 steps) on 16 vCPUs, summing to 6.1 min.", "r²SCAN single point, 8 runs: from 13 s (10 atoms, 96 k-points) to 2.4 min (10 atoms, 1,575 k-points) on 4 vCPUs (Intel Xeon), summing to 5.6 min.", "r²SCAN single point, 8 runs (cell with vacuum): from 23 s (80 atoms, 2 k-points) to 4.2 min (60 atoms, 75 k-points) on 16 vCPUs, summing to 9.9 min.", "r²SCAN single point with band energies, 3 runs (cell with vacuum): from 85 s (60 atoms, 12 k-points, bands at 21 k-points) to 3.1 min (120 atoms, 6 k-points, bands at 17 k-points) on 16 vCPUs (Intel Xeon), summing to 6.3 min.", "r²SCAN single point with band energies (10 atoms, 72 k-points, bands at 1 k-point): 5 s on 4 vCPUs (AMD EPYC).", "HSE06 single point with band energies (10 atoms, 72 k-points, bands at 1 k-point): 16 s on 16 vCPUs (AMD EPYC).", "HSE06 single point, 3 runs (cell with vacuum): from 73 s (60 atoms, 2 k-points) to 3.5 min (80 atoms, 2 k-points) on 16 vCPUs (Intel Xeon), summing to 6.2 min.", "Together these used 10 vCPU-hours.", "These runs were for 4 cuts of its faces together."]}}